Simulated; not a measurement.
{"formula": "K4Na2SbAs", "space_group": "P-6m2", "property": "phonon spectrum", "method": {"name": "harmonic phonons by finite displacements in r²SCAN+rVV10", "program": "The DFT code for the forces and phonopy 4.13 for the interpolation, with our own scripts for the force constants and sums", "known_error": "In our tests of r²SCAN on insulators without moments, the highest optical frequency at Γ, without any longitudinal shift, was typically 1.3% from the measured one (91 crystals) and the entropy at 298 K 1.2% (62), with nine in ten within about 6 and 4%, but one soft polar mode was 30% too low."}, "notes": ["The force constants are from frozen waves at 4 distinct wavevectors, on a superlattice that is at least 10 Å across.", "The LO–TO splitting is from Born charges and ε∞ found by perturbation theory with r²SCAN.", "The optical frequencies at Γ are without the shift of the longitudinal modes.", "The sums over the modes are given whether or not the crystal survives to each temperature, and leave out anharmonicity and thermal expansion.", "An instability between the calculated wavevectors could be missed, as could a weak one to a uniform strain.", "The Debye temperature is that of a Debye spectrum with the same mean frequency, and can lie far from the usual one, which rests on the sound waves.", "The dispersion's lines are in the reciprocal axes of the conventional cell, and run from Γ up to the wave that doubles the primitive cell. A point with * is interpolated, which is least sure for the lowest branches, and can make a real mode imaginary. At ζ = 0 the longitudinal modes have their shift for that direction.", "The values leave out spin–orbit coupling.", "The remaining notes are on the crystal's structure and ground state.", "Without spin–orbit coupling, a narrow gap in r²SCAN+rVV10 of a compound of Sb, Te, Hg or Tl can be too wide as well as too narrow.", "With spin–orbit coupling a gap in r²SCAN+rVV10 is usually too narrow, so it needn't be nearer the real one than the gap without."], "structure": {"cell": {"a": 5.449, "c": 10.658}, "sites": [["K", "2g", 0, 0, 0.3415], ["K", "2h", "1/3", "2/3", 0.1716], ["Na", "1e", "2/3", "1/3", 0], ["Na", "1f", "2/3", "1/3", 0.5], ["Sb", "1a", 0, 0, 0], ["As", "1d", "1/3", "2/3", 0.5]], "relaxed_in": "r²SCAN+rVV10", "starting_structure": "a calculated one from the Open Quantum Materials Database"}, "values": {"has_imaginary_modes": false, "highest_frequency_cm-1": 185, "optical_frequencies_at_gamma_cm-1": [47, 47, 78, 78, 80, 103, 104, 104, 106, 106, 106, 116, 118, 118, 126, 134, 144, 150, 150, 176, 176], "highest_longitudinal_frequency_at_gamma_cm-1": 185, "frequencies_at_zone_boundary_cm-1": {"A": [27, 27, 32, 32, 51, 58, 86, 86, 96, 96, 111, 111, 112, 112, 117, 117, 117, 126, 145, 147, 150, 150, 176, 176], "M": [50, 58, 58, 62, 70, 74, 78, 81, 84, 97, 102, 103, 103, 110, 110, 113, 121, 129, 138, 146, 154, 166, 179, 183], "L": [57, 58, 62, 63, 72, 74, 77, 78, 82, 84, 99, 106, 107, 110, 110, 115, 128, 129, 137, 140, 154, 169, 179, 183]}, "dispersion_cm-1": {"(ζ, 0, 0)": {"ζ = 0": [0, 0, 0, 47, 47, 78, 78, 80, 103, 104, 106, 106, 106, 116, 117, 118, 124, 126, 134, 144, 150, 157, 176, 185], "ζ = 1/8*": [20, 20, 34, 52, 57, 65, 77, 86, 98, 101, 105, 107, 107, 109, 116, 121, 123, 128, 135, 141, 151, 160, 177, 185], "ζ = 1/4*": [36, 38, 54, 62, 64, 74, 74, 81, 90, 94, 99, 104, 109, 110, 111, 119, 125, 130, 135, 140, 152, 165, 178, 185], "ζ = 3/8*": [45, 52, 55, 70, 71, 71, 78, 84, 87, 90, 99, 103, 106, 110, 112, 114, 124, 128, 139, 143, 153, 167, 179, 183], "ζ = 1/2": [50, 58, 58, 62, 70, 74, 78, 81, 84, 97, 102, 103, 103, 110, 110, 113, 121, 129, 138, 146, 154, 166, 179, 183]}, "(ζ, ζ, 0)": {"ζ = 0": [0, 0, 0, 47, 47, 78, 78, 80, 103, 104, 106, 106, 106, 116, 117, 118, 124, 126, 134, 144, 150, 157, 176, 185], "ζ = 1/6*": [40, 45, 54, 64, 66, 73, 78, 82, 92, 93, 99, 99, 104, 109, 111, 123, 128, 129, 134, 137, 155, 165, 179, 184], "ζ = 1/4*": [50, 53, 60, 64, 71, 74, 83, 87, 88, 92, 93, 97, 102, 113, 115, 122, 124, 126, 128, 145, 158, 165, 180, 182], "ζ = 1/3*": [45, 62, 64, 65, 72, 76, 78, 84, 84, 88, 99, 101, 104, 116, 117, 120, 120, 123, 128, 148, 159, 164, 181, 181], "ζ = 1/2": [50, 58, 58, 62, 70, 74, 78, 81, 84, 97, 102, 103, 103, 110, 110, 113, 121, 129, 138, 146, 154, 166, 179, 183]}, "(0, 0, ζ)": {"ζ = 0": [0, 0, 0, 47, 47, 78, 78, 80, 103, 104, 104, 106, 106, 113, 118, 118, 123, 134, 140, 144, 150, 150, 176, 176], "ζ = 1/8*": [8, 8, 14, 46, 46, 78, 79, 79, 102, 102, 104, 108, 108, 113, 118, 118, 123, 132, 141, 144, 150, 150, 176, 176], "ζ = 1/4*": [15, 15, 28, 42, 42, 73, 82, 82, 100, 100, 106, 109, 109, 113, 117, 117, 121, 129, 143, 145, 150, 150, 176, 176], "ζ = 3/8*": [22, 22, 36, 36, 42, 65, 84, 84, 97, 97, 109, 110, 110, 112, 117, 117, 119, 127, 145, 146, 150, 150, 176, 176], "ζ = 1/2": [27, 27, 32, 32, 51, 58, 86, 86, 96, 96, 111, 111, 112, 112, 117, 117, 117, 126, 145, 147, 150, 150, 176, 176]}}, "density_of_states": {"bin_width_cm-1": 10, "percent_of_modes": [0, 0, 1, 1, 4, 8, 6, 9, 9, 10, 10, 8, 8, 8, 3, 4, 4, 4, 4]}, "mean_frequency_cm-1": 106, "mean_frequency_by_element_cm-1": {"K": 101, "Na": 137, "Sb": 80, "As": 92}, "debye_temperature_of_the_mean_frequency_K": 204, "widest_gap_cm-1": 7, "branch_groups": [{"branches": 22, "range_cm-1": [0, 169], "kinetic_energy_percent": {"K": 54, "Na": 20, "As": 14, "Sb": 13}}, {"branches": 2, "range_cm-1": [176, 185], "kinetic_energy_percent": {"Na": 82, "K": 11}}], "zero_point_energy_meV_per_atom": 19.8, "vibrational_free_energy_meV_per_atom": {"50 K": 19, "100 K": 12, "200 K": -16, "298 K": -56, "600 K": -224, "1000 K": -505}, "vibrational_entropy_J_per_K_mol_atoms": {"50 K": 7.1, "100 K": 18.8, "200 K": 34.2, "298 K": 43.8, "600 K": 61.0, "1000 K": 73.7}, "isochoric_heat_capacity_J_per_K_mol_atoms": {"50 K": 12.6, "100 K": 20.3, "200 K": 23.6, "298 K": 24.3, "600 K": 24.8, "1000 K": 24.9}, "isochoric_specific_heat_at_298_K_J_per_g_K": 0.488, "mean_on_site_force_constant_N_per_m": {"K": 26, "Na": 28, "Sb": 54, "As": 40}, "rms_displacement_along_one_axis_at_298_K_Å": {"K": 0.171, "Na": 0.172, "Sb": 0.125, "As": 0.132}, "rms_displacement_along_one_axis_at_0_K_Å": {"K": 0.07, "Na": 0.079, "Sb": 0.045, "As": 0.052}, "rms_displacement_by_axis_at_298_K_Å": {"K": {"c": 0.154, "perpendicular to c": 0.179}, "Na": {"c": 0.204, "perpendicular to c": 0.153}, "Sb": {"c": 0.136, "perpendicular to c": 0.119}, "As": {"c": 0.136, "perpendicular to c": 0.131}}}, "ground_state": {"method": "r²SCAN+rVV10", "program": "dft", "energy_above_hull_meV_per_atom": 7, "magnetic_order": "none"}, "notes_on_the_results": {"notes": ["The zone's boundary is listed only where a wave doubles the cell. The softest mode there has 59% of its kinetic energy on Sb, 31% on K and 10% on Na, and moves the atoms mostly perpendicular to c."]}, "run_times": {"this_property": ["r²SCAN+rVV10 single point (8 atoms, 256 k-points): 38 s on 4 vCPUs (Intel Xeon).", "r²SCAN+rVV10 single point, 32 runs: from 17 s (8 atoms, 256 k-points) to 81 s (16 atoms, 128 k-points) on 16 vCPUs (Intel Xeon), summing to 21 min.", "r²SCAN DFPT permittivity and Born charges with their ground state (8 atoms, 196 k-points, 405-point k-mesh for the density and further k-points of its own for the field's response): 1.8 min on 16 vCPUs (Intel Xeon).", "phonopy, phonon spectrum and thermal properties from given force constants (8 atoms): 2 s on 4 vCPUs (AMD EPYC).", "phonopy, phonon density of states from given force constants (8 atoms): 2 s on 4 vCPUs (AMD EPYC).", "phonopy, phonon dispersion from given force constants (8 atoms): 2 s on 4 vCPUs (AMD EPYC).", "Together these used 6.2 vCPU-hours."]}}